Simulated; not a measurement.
{"formula": "KB3H8", "space_group": "P2_1/m", "property": "Seebeck coefficient against doping and temperature", "of": {"carriers": "holes"}, "method": {"name": "Boltzmann equation at a constant relaxation time, on r²SCAN's bands with spin–orbit coupling", "program": "The DFT code and BoltzTraP2 26.3.1", "known_error": "In our only tests with gaps over 1 eV in r²SCAN, on three oxides and TiCoSb, whose gaps reach 2.2 eV, it fell short of all 14 measured coefficients, typically by a third. Our checks add no k-points between the lines that a note describes, so a value can occasionally be off by several times what they show, above all where many bands cross near an edge, as in a supercell."}, "notes": ["Each mass is that of one parabolic band with as many holes and the same conductivity or Seebeck coefficient.", "The values without an axis are for grains of all orientations side by side. In so low a symmetry the axes are the conductivity's principal ones, which are found anew at each doping and temperature.", "While one sign of carrier conducts, the coefficient depends on how the relaxation time changes with energy, and not on its length. The second set of values has scattering in proportion to the density of states, which in doped crystals missed measurements by more, nearly always falling short, and sometimes had the wrong sign.", "Doping only moves the Fermi level in the static crystal's bands, which is crude at 10²¹ per cm³. Phonon drag and polarons are left out, and whether the crystal can be so doped or so heated isn't calculated.", "The remaining notes are on the crystal's structure and ground state.", "The gap in r²SCAN is typically 20 to 30% too narrow, by our tests."], "caution": "Some of these results are doubtful; see the notes after them.", "structure": {"cell": {"a": 5.204, "b": 8.036, "c": 5.648, "beta": 93.39}, "sites": [["K", "2e", 0.2301, 0.25, 0.3969], ["B", "2e", 0.6265, 0.25, 0.948], ["B", "4f", 0.2097, 0.6383, 0.2683], ["H", "2e", 0.3948, 0.25, 0.9264], ["H", "2e", 0.7154, 0.25, 0.1496], ["H", "4f", -0.0051, 0.5845, 0.2305], ["H", "4f", 0.329, 0.5741, 0.1034], ["H", "4f", 0.3224, 0.5874, 0.4464]], "relaxed_in": "r²SCAN", "starting_structure": "a measured one from the Crystallography Open Database"}, "values": {"net_doping_per_cm3": [1e+18, 1e+19, 1e+20, 1e+21], "seebeck_coefficient_microvolt_per_K": {"300 K": [629, 432, 245, 124], "600 K": [766, 568, 373, 194], "900 K": [822, 623, 426, 233]}, "seebeck_coefficient_with_scattering_by_density_of_states_microvolt_per_K": {"300 K": [552, 354, 162, 11], "600 K": [662, 464, 268, 93], "900 K": [735, 537, 340, 155]}, "seebeck_coefficient_by_axis_microvolt_per_K": {"best conducting": {"300 K": [631, 434, 248, 133], "600 K": [772, 574, 379, 199], "900 K": [823, 624, 427, 233]}, "second": {"300 K": [624, 427, 240, 117], "600 K": [762, 564, 368, 192], "900 K": [821, 623, 425, 234]}, "third": {"300 K": [639, 441, 253, 110], "600 K": [753, 555, 358, 175], "900 K": [816, 617, 420, 229]}}, "conductivity_over_relaxation_time_1e18_per_ohm_m_s": {"300 K": [0.013, 0.13, 1.2, 9.3], "600 K": [0.0083, 0.083, 0.82, 7.1], "900 K": [0.0061, 0.061, 0.6, 5.5]}, "conductivity_over_relaxation_time_by_axis_1e18_per_ohm_m_s": {"best conducting": {"300 K": [0.019, 0.18, 1.8, 14], "600 K": [0.013, 0.13, 1.2, 11], "900 K": [0.0094, 0.094, 0.93, 8.6]}, "second": {"300 K": [0.016, 0.16, 1.6, 11], "600 K": [0.01, 0.1, 1.0, 8.5], "900 K": [0.0074, 0.073, 0.73, 6.7]}, "third": {"300 K": [0.0033, 0.033, 0.32, 2.6], "600 K": [0.0021, 0.021, 0.2, 1.7], "900 K": [0.0014, 0.014, 0.14, 1.3]}}, "fermi_level_below_the_valence_band_top_eV": {"300 K": [-0.12, -0.06, 0.0, 0.1], "600 K": [-0.32, -0.21, -0.08, 0.05], "900 K": [-0.56, -0.38, -0.2, -0.01]}, "conductivity_mass_in_electron_masses": {"300 K": [2.2, 2.2, 2.3, 3.0], "600 K": [3.4, 3.4, 3.5, 4.0], "900 K": [4.7, 4.7, 4.7, 5.1]}, "seebeck_mass_in_electron_masses": {"300 K": [2.9, 2.9, 3.0, 4.7], "600 K": [4.1, 4.1, 4.2, 4.6], "900 K": [4.2, 4.2, 4.2, 4.2]}, "highest_power_factor_over_relaxation_time_1e10_W_per_m_K2_s": {"300 K": 14, "600 K": 27, "900 K": 30}, "doping_at_that_power_factor_per_cm3": {"300 K": 1e+21, "600 K": 1e+21, "900 K": 1e+21}, "seebeck_coefficient_at_that_power_factor_microvolt_per_K": {"300 K": 124, "600 K": 194, "900 K": 233}, "gap_of_these_bands_eV": 6.55}, "ground_state": {"method": "r²SCAN", "program": "dft", "energy_above_hull_meV_per_atom": 55, "magnetic_order": "none"}, "notes_on_the_results": {"notes": ["The bands have a gap of 6.55 eV, against a gap of 6.55 eV without spin–orbit coupling.", "Within 0.3 eV of their top, the valence bands have maxima at the zone-boundary point k = (0.5, 0, −0.5) (one valley), at the zone-boundary point k = (0.5, 0.5, 0) (one valley, 0.11 eV lower), at a point near k = (0, 0.38, 0.5) (2 valleys, 0.14 eV lower), at the zone-boundary point k = (0.5, 0, −0.5) (one valley, 0.24 eV lower) and further off at other points. Here k is in the reciprocal axes of the conventional cell. Valleys with a barrier of under 15 meV between them count as one. Where two bands cross, the interpolation can make the crossing look like a valley.", "The sums count the calculated bands' states within 1.2 eV of the band edges, with BoltzTraP2's limit on the Fermi function's argument (fd._FD_XMAX) set to 60. For the second set, our script finds the mean squared velocity at each energy in bins of 0.005 meV, on up to eight randomly shifted k-meshes.", "BoltzTraP2 interpolated the bands from 991 k-points that symmetry leaves distinct, and misses further points near the edges by about 1 meV. The crystal's lattice planes lie up to 8.0 Å apart, so each k-point near a band edge was put on a line of 12 across the zone, at right angles to those planes. As a check, the sums were repeated with lines of half as many, and with a Fourier series that is smoother from one line to the next, each time with other random shifts. That changes the given tables of Seebeck coefficients and conductivities by 2% or less, with a coefficient's size taken as at least 86 μV/K and at most 500.", "The highest power factor is sought among the dopings of 10¹⁷ to 10²¹ per cm³ that give the coefficient the carriers' own sign, and leave the Fermi level within 0.5 eV of the gap. At 300, 600 and 900 K it is still rising at one of those limits."]}, "run_times": {"this_property": ["r²SCAN+SOC single point with band energies, 3 runs (24 atoms, 36 k-points): from 6 s (bands at 58 k-points) to 56 s (bands at 275 k-points) on 16 vCPUs, summing to 68 s.", "r²SCAN+SOC single point with band energies, 3 runs (24 atoms, 36 k-points): from 33 s to 2.5 min (both of those: bands at 217 k-points) on 16 vCPUs (Intel Xeon), summing to 3.7 min.", "BoltzTraP2, band interpolation and Boltzmann transport, 3 runs (24 atoms, 12 bands): from 22 s (599 irreducible k-points) to 26 s (991 irreducible k-points) on 4 vCPUs (AMD EPYC), summing to 72 s.", "BoltzTraP2, band interpolation and search for valleys (24 atoms, 12 bands, 345 irreducible k-points): 4 s on 4 vCPUs (Intel Xeon).", "Together these used 82 vCPU-minutes."]}}